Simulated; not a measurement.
{"formula": "NbCo2B2", "space_group": "P2_1/m", "property": "plasma frequency and Fermi velocity", "method": {"name": "r²SCAN", "program": "The DFT code and BoltzTraP2 26.3.1", "known_error": "In our tests on 28 metals, its plasma frequencies missed the measured ones by 13% in the median and were mostly too high, most of all in the magnets Fe and FeSn, at 1.7 and 2.6 times the measured."}, "notes": ["BoltzTraP2 interpolated the bands from 576 irreducible k-points. The sums over the Fermi surface are at 300 K, without spin–orbit coupling. The plasma frequency is Drude's, unscreened. All electrons are taken to have one mean free path λ, which isn't calculated. Correlations that make electrons heavier are left out.", "The remaining notes are on the crystal's structure and ground state.", "r²SCAN puts the magnetic metals Cr, Fe and Co too low in energy beside many of their compounds, so one that has been made can seem unstable, most of all where that element is among its competing phases."], "caution": "The crystal's structure or ground state is in some doubt; see the notes after the results.", "values": {"plasma_frequency_eV": 3.07, "rms_fermi_velocity_1e5_m_per_s": 2.85, "resistivity_times_mean_free_path_1e-16_ohm_m2": 16.3, "lowest_plasma_frequency_eV": 2.6, "highest_plasma_frequency_eV": 3.56, "resistivity_times_mean_free_path_along_best_axis_1e-16_ohm_m2": 14.3, "resistivity_times_mean_free_path_along_worst_axis_1e-16_ohm_m2": 19.0}, "structure": {"cell": {"a": 3.628, "b": 3.272, "c": 8.153, "beta": 95}, "sites": [["Nb", "2e", 0.2075, 0.25, 0.2536], ["Co", "2e", 0.3392, 0.25, 0.904], ["Co", "2e", 0.7502, 0.25, 0.4972], ["B", "2e", 0.2786, 0.25, 0.6498], ["B", "2e", 0.8563, 0.25, 0.9859]], "relaxed_in": "r²SCAN", "starting_structure": "a calculated one from the Alexandria database"}, "ground_state": {"method": "r²SCAN", "program": "dft", "energy_above_hull_meV_per_atom": 69, "magnetic_order": "none"}, "notes_on_the_results": {"notes": ["The plasma frequency is 3.56 eV along b, 2.97 at 16° from c and 2.60 at 16° from the normal to the bc plane, with a root mean square of 3.07. On their own k-mesh, these sums have 0.43 states per eV and atom at the Fermi level.", "The resistivity times λ is 14.3 × 10⁻¹⁶ Ω m² along b, 16.2 at 2° from [10−1] and 19.0 at 21° from the normal to the bc plane, with a harmonic mean of 16.3.", "The remaining notes are on the crystal's structure and ground state.", "Another structure of this formula, one from OQMD in space group I4/mmm, lies 53 meV per atom below the crystal."]}, "run_times": {"this_property": ["r²SCAN single point with band energies, 3 runs (10 atoms, 432 k-points): from 6 s (bands at 224 k-points) to 17 s (bands at 576 k-points) on 16 vCPUs, summing to 36 s.", "BoltzTraP2, band interpolation and Boltzmann transport, 2 runs (10 atoms, 6 bands): 3 s (224 irreducible k-points) and 3 s (576 irreducible k-points) on 4 vCPUs (AMD EPYC).", "Together these used 10 vCPU-minutes."]}}